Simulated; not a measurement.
{"material": "amorphous W₅₇B₃₁Nb₁₂", "nominal_atomic_percent": {"B": 31.0, "Nb": 12.0, "W": 57.0}, "how_its_cells_were_made": "The learned potential PET-MAD-S 1.6 cooled 6 melts of about 100 atoms (starting temperature 4500 K) at 120 K/ps, with its pressure corrected to DFT's, to 45% of their starting temperature, and then to 300 K in a few ps. VASP, in r²SCAN at one k-point, without spin, then relaxed each glass's atoms and volume at 0 K. So fast a quench leaves more disorder than a real glass has, and the composition may really crystallise or unmix.", "cell": "Number 1 of 6. One cell's values scatter about the glass's.", "atoms_in_the_cell": {"B": 30, "Nb": 12, "W": 56}, "structure": {"method": "A learned potential's quench, relaxed in r²SCAN by VASP.", "cubic_cell_side_angstrom": 10.952, "positions_angstrom": {"B": [[10.52, 0.62, 7.43], [7.47, 4.99, 5.18], [8.17, 6.53, 5.7], [3.25, 0.71, 4.64], [3.87, 1.56, 1.75], [1.91, 4.15, 7.6], [2.34, 7.05, 10.48], [7.3, 2.24, 3.99], [6.3, 0.12, 10.24], [3.78, 3.84, 4.1], [0.67, 0.35, 3.13], [1.38, 6.89, 6.68], [9.25, 5.36, 4.7], [10.73, 3.68, 0.5], [2.89, 9.97, 7.32], [3.05, 5.1, 5.01], [0.3, 2.54, 4.87], [0.58, 10.47, 9.48], [6.66, 8.02, 8.11], [4.49, 4.17, 10.56], [9.23, 9.42, 2.38], [6.17, 7.75, 3.62], [2.14, 9.86, 9.07], [10.06, 1.34, 5.76], [8.64, 9.58, 4.12], [5.14, 8.17, 0.66], [4.93, 7.94, 4.88], [5.97, 1.58, 8.2], [10.36, 8.13, 2.09], [9.87, 6.43, 9.98]], "Nb": [[8.49, 7.23, 3.36], [9.4, 0.73, 3.39], [0.12, 10.02, 0.96], [0.08, 9.21, 3.97], [2.41, 0.78, 10.69], [3.79, 2.71, 8.43], [5.28, 5.71, 4.29], [0.08, 6.33, 3.3], [0.58, 9.2, 7.27], [2.57, 7.53, 4.93], [4.92, 6.94, 9.47], [6.19, 3.18, 6.12]], "W": [[0.84, 4.87, 5.55], [6.98, 9.55, 2.62], [0.41, 8.17, 9.91], [2.67, 7.85, 8.26], [0.41, 1.68, 1.32], [10.84, 3.8, 2.83], [7.32, 4.24, 3.04], [7.15, 0.32, 5.0], [1.09, 3.29, 9.61], [4.98, 10.55, 1.12], [8.39, 1.79, 7.48], [6.39, 6.07, 6.99], [4.99, 1.96, 10.71], [2.81, 2.8, 5.86], [3.7, 5.51, 6.99], [7.14, 8.43, 5.56], [6.9, 10.37, 7.78], [0.01, 2.88, 7.24], [9.0, 3.13, 5.04], [9.36, 4.12, 9.56], [7.61, 1.87, 9.98], [6.73, 8.91, 10.29], [9.32, 10.13, 9.11], [6.6, 1.56, 2.01], [2.48, 3.48, 0.77], [4.72, 3.81, 2.07], [10.25, 7.18, 5.82], [3.87, 6.13, 0.91], [4.84, 10.07, 4.36], [6.29, 3.93, 8.7], [6.55, 6.7, 1.56], [6.7, 4.22, 0.3], [4.35, 10.55, 9.09], [2.65, 10.58, 2.65], [9.14, 5.39, 1.07], [4.48, 0.64, 6.59], [2.83, 5.15, 9.45], [4.97, 1.99, 4.06], [10.34, 1.4, 9.79], [3.18, 8.99, 0.03], [1.16, 0.46, 5.42], [8.87, 4.84, 7.04], [0.33, 5.79, 8.27], [4.77, 8.63, 6.94], [4.21, 8.1, 2.68], [2.46, 5.31, 2.92], [8.93, 7.77, 8.08], [2.18, 2.27, 3.32], [1.66, 7.85, 1.77], [8.95, 8.04, 0.39], [8.32, 10.84, 0.65], [0.74, 5.69, 0.35], [7.59, 6.18, 9.62], [8.86, 2.7, 1.16], [9.29, 10.17, 6.18], [1.82, 0.88, 8.04]]}}, "density": {"method": "The volume that VASP's r²SCAN gave after the learned potential's quench.", "known_error": "Against 31 measured amorphous metals it was 3% high on average, and its root-mean-square error in a change was 9%.", "g_per_cm3": 14.8}, "resistivity": {"method": "Calculated by the Kubo–Greenwood formula, in r²SCAN without spin, by our plane-wave PAW DFT code, at 500 eV on a shifted 3×3×3 mesh. The formula's delta function is broadened to a half-width of 0.1 eV at 1/e of its height. The conductivity is averaged over the axes. The structure is VASP's relaxed one, with no thermal motion, so the temperature enters only by the Fermi function. Spin–orbit coupling, localisation beyond the cell, and a real sample's impurities, voids and surfaces are left out.", "known_error": "It narrowly missed our bar on 93 measured amorphous metals with under 40% of Mn, Fe and Co. It was about 10% low on average, and the root-mean-square error of the logarithm was 26% (32% among films), against 53% for one constant. By a split made afterwards, the 71 that are based on transition metals give 21% against 28%, with 83% of clearly different pairs in the right order, where our bar is 85%. All ten that measure over 300 µΩ cm came out at 0.4 to 0.7 of that. Only one of the 93 held nitrogen, and none was a boride or phosphide of an early transition metal.", "at_300_k_microohm_cm": 174.0, "at_other_broadenings_microohm_cm": {"0.05 eV": 177.0, "0.2 eV": 162.0, "0.4 eV": 156.0}, "notes_on_the_results": {"cautions": ["Among the checked alloys that were calculated at 100 to 200 µΩ cm, one constant did as well as this method (22%), so a small difference from another such alloy may not be real."]}}, "density_of_states": {"method": "Our sums over the same levels, in r²SCAN without spin, by our plane-wave PAW DFT code, each broadened by exp(−x²/s²) with s = 0.15 eV, and counting both spins.", "known_error": "It wasn't checked against measurements. A measured Sommerfeld coefficient is larger than the bare one, by the electrons' coupling to vibrations and spins.", "at_the_fermi_level_per_ev_and_atom": 0.48}, "run_times": ["r²SCAN ground state and Kubo–Greenwood sums in our DFT code (98 atoms): 165 s on 16 vCPUs (AMD EPYC)."]}